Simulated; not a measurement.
{"material": "amorphous Hf₄₈Y₃₃Si₁₉ oxide", "nominal_atomic_percent": {"Hf": 16.93, "O": 64.73, "Si": 6.7, "Y": 11.64}, "how_its_cells_were_made": "The learned potential PET-MAD-S 1.6 cooled 6 melts of about 100 atoms (starting temperature 4300 to 4500 K) at 95 to 99 K/ps, with its pressure corrected to DFT's, to 45% of their starting temperature, and then to 300 K in a few ps. VASP, in r²SCAN+rVV10 without spin, then relaxed each glass's atoms and volume at 0 K. Springs kept the hot anions from pairing. So fast a quench leaves more disorder than a real glass has, and the composition may really crystallise or unmix.", "cell": "Number 5 of 6. One cell's values scatter about the glass's.", "atoms_in_the_cell": {"Hf": 17, "O": 63, "Si": 7, "Y": 10}, "structure": {"method": "A learned potential's quench, last relaxed in r²SCAN+rVV10 by our DFT code.", "cubic_cell_side_angstrom": 10.851, "positions_angstrom": {"Hf": [[1.23, 6.54, 0.81], [9.43, 5.76, 2.3], [3.05, 1.97, 9.04], [5.34, 9.48, 5.57], [1.47, 6.63, 8.67], [3.47, 7.22, 3.03], [5.04, 2.17, 1.5], [2.13, 1.0, 2.57], [4.99, 6.26, 6.9], [6.49, 0.33, 8.5], [3.01, 9.7, 8.11], [7.25, 6.98, 4.54], [2.23, 8.92, 5.34], [5.5, 9.77, 2.49], [5.72, 8.07, 10.32], [6.97, 3.59, 6.63], [8.0, 8.34, 7.51]], "O": [[6.06, 6.16, 0.21], [8.68, 7.02, 6.18], [9.04, 7.15, 3.7], [6.69, 9.2, 8.97], [4.02, 9.06, 3.94], [1.26, 2.69, 9.37], [7.62, 0.47, 10.18], [10.65, 5.94, 9.91], [2.97, 5.52, 7.65], [9.43, 9.63, 7.16], [3.0, 2.93, 7.19], [9.88, 0.02, 4.7], [3.92, 0.27, 1.65], [8.93, 3.84, 6.44], [5.1, 6.84, 8.82], [6.57, 5.26, 5.51], [1.0, 2.05, 3.95], [2.13, 7.08, 4.54], [6.37, 7.77, 6.32], [4.18, 2.67, 10.48], [0.21, 4.93, 1.47], [5.52, 0.32, 4.22], [6.73, 10.38, 6.73], [5.61, 4.52, 7.89], [5.28, 4.26, 1.45], [5.38, 2.73, 5.49], [6.94, 9.17, 0.92], [7.18, 2.37, 8.43], [10.33, 7.43, 1.55], [0.25, 5.67, 7.42], [7.07, 3.47, 0.1], [8.43, 5.58, 0.46], [9.44, 2.47, 9.85], [1.51, 4.27, 5.47], [2.1, 0.16, 9.45], [8.39, 7.23, 9.15], [1.24, 2.35, 1.38], [4.07, 9.04, 9.64], [3.97, 5.0, 5.52], [1.92, 8.12, 2.0], [6.32, 2.57, 3.12], [2.76, 5.59, 2.16], [4.56, 0.59, 8.53], [7.64, 1.88, 5.31], [3.53, 10.53, 6.29], [0.09, 2.04, 6.65], [4.53, 8.34, 1.34], [5.3, 6.6, 3.67], [1.4, 8.04, 10.18], [4.0, 8.16, 6.49], [6.66, 8.88, 3.96], [1.81, 10.42, 3.98], [7.38, 5.17, 2.59], [6.49, 0.58, 1.62], [10.17, 4.61, 3.87], [8.46, 4.59, 8.99], [3.58, 2.62, 2.87], [1.03, 10.4, 6.54], [9.18, 10.66, 1.4], [0.09, 8.57, 5.12], [1.79, 8.23, 7.49], [1.03, 10.62, 1.37], [2.52, 5.72, 10.22]], "Si": [[10.42, 9.96, 5.91], [7.7, 10.64, 0.78], [6.24, 1.73, 4.52], [6.81, 4.94, 1.04], [9.04, 5.93, 9.82], [8.0, 3.12, 9.66], [2.78, 4.41, 6.43]], "Y": [[10.63, 6.25, 5.4], [4.52, 4.95, 9.93], [10.59, 9.32, 2.73], [0.2, 1.27, 10.75], [1.93, 1.39, 5.78], [1.43, 4.0, 2.98], [2.66, 9.45, 0.44], [10.54, 3.61, 8.03], [5.18, 4.41, 3.77], [9.76, 2.4, 4.92]]}}, "density": {"method": "The volume that VASP's r²SCAN+rVV10 gave after the learned potential's quench.", "known_error": "It was 4% from the measured density (root mean square) in 45 oxide glasses and dense films.", "g_per_cm3": 6.67}, "thermal_conductivity": {"method": "Calculated by the harmonic theory of Allen and Feldman, in r²SCAN+rVV10 without spin, by our plane-wave PAW DFT code. That relaxed the cell's atoms again at its volume, to 0.003 eV/Å, and found its force constants by perturbation theory, at 500 eV and Γ. They were interpolated to 4×4×4 wavevectors, with the long-ranged forces of the Born charges. A mode's diffusivity sums its couplings to the others by the heat flux, and we gave that sum's delta function a Gaussian's standard deviation of 1.2 meV, which is four spacings of the lower half of the modes. The modes have Bose–Einstein statistics, and the structure is frozen at every temperature. Anharmonicity, the long free paths of sound waves, any electrons' heat and a film's interfaces are left out.", "known_error": "It usually reads low, and it failed its check on films. For about 55 bulk oxide glasses at room temperature, it gave a median 0.8 of the measured value, and 0.65 to 1.1 for eight in ten. About a quarter of those were measured as diffusivities, which we multiplied by our own heat capacities. For 19 oxide and nitride films the median was 0.8 too, but that range was 0.5 to 1.6, and it predicted the changes between one laboratory's films no better than assuming none. In–Zn and In–Ga–Zn oxides read 0.45 to 0.75, and no oxide of Hf or Zr could be checked. Other temperatures are nearly unchecked, and the cold values can be much lower still, as Si₃N₄'s was at 100 K.", "at_300_k_w_per_m_k": 0.737, "along_x_y_and_z_at_300_k_w_per_m_k": [0.68, 0.743, 0.788], "by_temperature_w_per_m_k": {"100 K": 0.385, "150 K": 0.519, "200 K": 0.616, "250 K": 0.686, "300 K": 0.737, "400 K": 0.801, "500 K": 0.837, "600 K": 0.859}}, "dielectric_response": {"method": "Perturbation theory in r²SCAN+rVV10 by our DFT code, on a shifted 2×2×2 mesh, with the ions' part from the harmonic modes at Γ. One soft mode can dominate that part in a cell.", "known_error": "These weren't themselves checked against measurements. In 356 oxide cells both constants were a median 2% above those of a method in VASP, whose static constant erred by about 25% against measured oxides. That one was 1.6 to 1.8 times too high for five of nine films with much La or Zr, and only 0.4 to 0.6 of the four highest measured constants, those of Nb₂O₅, SrTa₂O₆, LaLuO₃ and a bismuth borate.", "electronic_dielectric_constant": 3.71, "static_dielectric_constant": 15.0, "mean_born_charges_e": {"Hf": 4.65, "O": -2.24, "Si": 3.48, "Y": 3.77}}, "run_times": ["r²SCAN+rVV10 relaxation, perturbation theory with a field and Allen–Feldman sums in our DFT code (97 atoms): 631 s on 16 vCPUs (AMD EPYC)."]}